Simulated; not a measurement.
{"formula": "Sc3AlSe6", "space_group": "Cmc2_1", "property": "electric field gradients and quadrupole couplings", "method": {"name": "r²SCAN", "program": "dft", "known_error": "In our tests on 74 crystals, 83 quadrupole couplings of various elements lay typically 10% from the measured ones, and within 25% four times in five, though small ones can be far off."}, "notes": ["The gradients are for atoms at rest. Vzz is the tensor's principal value of largest size. A coupling is the size of eQVzz/h, for the isotope's tabulated quadrupole moment Q (Stone, IAEA, INDC(NDS)-0833, 2021). A site's number counts its element's sites in the structure's order.", "The remaining notes are on the crystal's structure and ground state.", "The gap in r²SCAN is typically 20 to 30% too narrow, by our tests."], "caution": "Some of these results are doubtful; see the notes after them.", "values": {"sites": {"Sc1": {"Vzz_1e21_V_per_m2": -2.04, "asymmetry": 0.56, "isotope": "45Sc", "quadrupole_coupling_size_MHz": 10.8, "highest_NQR_line_MHz": 2.24}, "Sc2": {"Vzz_1e21_V_per_m2": -2.79, "asymmetry": 0.36, "isotope": "45Sc", "quadrupole_coupling_size_MHz": 14.9, "highest_NQR_line_MHz": 3.14}, "Al": {"Vzz_1e21_V_per_m2": -0.98, "asymmetry": 0.73, "Vzz_axis": "towards a neighbouring Se", "isotope": "27Al", "quadrupole_coupling_size_MHz": 3.48, "highest_NQR_line_MHz": 0.962}, "Se1": {"Vzz_1e21_V_per_m2": 14.0, "asymmetry": 0.11}, "Se2": {"Vzz_1e21_V_per_m2": 3.75, "asymmetry": 0.24}, "Se3": {"Vzz_1e21_V_per_m2": -2.34, "asymmetry": 0.87}, "Se4": {"Vzz_1e21_V_per_m2": -7.45, "asymmetry": 0.98}}}, "structure": {"cell": {"a": 10.691, "b": 13.354, "c": 6.459}, "sites": [["Sc", "4a", 0, 0.0942, 0], ["Sc", "8b", 0.1837, 0.403, 0.1033], ["Al", "4a", 0, 0.2943, 0.6365], ["Se", "4a", 0, 0.2832, 0.2701], ["Se", "4a", 0, 0.4588, 0.7879], ["Se", "8b", 0.1639, 0.0361, 0.2998], ["Se", "8b", 0.1698, 0.225, 0.8243]], "relaxed_in": "r²SCAN", "starting_structure": "a calculated one from the Alexandria database"}, "ground_state": {"method": "r²SCAN", "program": "dft", "energy_above_hull_meV_per_atom": 105, "magnetic_order": "none"}, "notes_on_the_results": {"notes": ["By Löwdin's projections, Al's p orbital along the axis of Vzz holds 0.60 electrons, and the two across it 0.55 each on average. These counts move charge from anions to cations, so they compare only between sites with like neighbours, and to about 0.03 electron. In our tests an imbalance of under 0.2 electron followed the gradient poorly.", "Where the asymmetry is near 1, Vzz's sign and axis say little."]}, "run_times": {"this_property": ["r²SCAN single point with electric field gradients (20 atoms, 90 k-points): 70 s on 4 vCPUs (Intel Xeon).", "r²SCAN single point (20 atoms, 90 k-points): 1.8 min on 4 vCPUs (Intel Xeon).", "Together these used 12 vCPU-minutes."]}}